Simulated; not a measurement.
{"formula": "CaZrGeO5", "space_group": "P-1", "property": "point defect", "of": {"defect": "Sb on Ge's site"}, "method": {"name": "HSE06 supercell at one k-point, with the atoms held where r²SCAN left them after a search in PBEsol, and corrected for its size", "program": "VASP 6.6.1, with our DFT code for the band gap and the permittivities, and pydefect 0.10.1 for the correction", "known_error": "Twenty donors' levels were 0.13 eV from measured ones on average, but the eight deeper than 0.1 eV were 0.3 off and the worst 1.2."}, "notes": ["Charges from +1 to −1 were calculated, in a supercell of 80 atoms whose images lie 10.5 Å apart. There, at one mean-value k-point, away from Γ, VASP relaxed 13 defect structures with PBEsol, and then, with r²SCAN, the best at each charge that the defect held. A relaxation stops, often at its first step in the second functional, once it is predicted to gain under 4 meV more in the first or 8 meV in the second, and that gain is counted. One that runs out of steps may have up to 50 meV left. The size correction (after Kumagai and Oba) uses a static permittivity of 13 to 20 by axis.", "Only the nearest neighbours are listed, so longer bonds may be left out.", "The remaining notes are on the crystal's structure and ground state.", "The gap in r²SCAN is typically 20 to 30% too narrow, by our tests."], "caution": "Some of these results are doubtful; see the notes after them.", "values": {"host_band_gap_eV": 5.67, "stable_charges": [1, -1], "transition_levels": [{"charges": "+1/-1", "above_valence_band_eV": 3.45, "below_conduction_band_eV": 2.22}]}, "structure": {"cell": {"a": 5.579, "b": 5.79, "c": 7.469, "alpha": 104.42, "beta": 101.78, "gamma": 107.29}, "sites": [["Ca", "2i", 0.3462, 0.6811, 0.2052], ["Zr", "1a", 0, 0, 0], ["Zr", "1b", 0, 0, 0.5], ["Ge", "2i", 0.3148, 0.6747, 0.7508], ["O", "2i", 0.0734, 0.6627, 0.8728], ["O", "2i", 0.1028, 0.9303, 0.2509], ["O", "2i", 0.2829, 0.3748, 0.6045], ["O", "2i", 0.3112, 0.891, 0.6251], ["O", "2i", 0.3975, 0.2459, 0.0567]], "relaxed_in": "r²SCAN", "starting_structure": "a calculated one from the Materials Project"}, "ground_state": {"method": "r²SCAN", "program": "our DFT code", "energy_above_hull_meV_per_atom": 10, "magnetic_order": "none"}, "notes_on_the_results": {"notes": ["VASP then ran HSE06 on three of the defect's structures and on the perfect cell, with the atoms held. Those are the states that were stable in r²SCAN or might become so, and the hybrid hasn't tested any other charge. The valence-band top is the perfect cell's highest level, moved by r²SCAN's step from its k-point to the true top, and the gap of 5.7 eV is HSE06's by our DFT code.", "As the Fermi level rises through the gap, the defect's charge goes from +1 to −1. (+1/−1) lies 3.45 eV above the valence-band top and 2.22 eV below the conduction-band bottom. It takes more than one electron at once (negative U), and there the charge 0 lies 0.33 eV higher.", "Counting from the valence-band top, the study from r²SCAN's energies, in the same gap, has (+1/−1) at 3.37 eV.", "At a charge of +1, it has 5 O at 1.89 to 2.14 Å, where Ge had 4 O at 1.74 to 1.77 Å, and lies 0.5 Å off the site, and one O atom has moved 0.8 Å towards the defect's site. At a charge of −1, it has 4 O at 1.95 to 2.12 Å, where Ge had 4 O at 1.74 to 1.77 Å, and lies 0.4 Å off the site, and one O atom has moved 1.7 Å off its site.", "HSE06 often makes so wide a gap too narrow, by a few tenths of an eV or, in the widest, by over 2 eV, so levels may lie further from one edge or both than is given, and one just inside the true gap may be missed."]}, "run_times": {"this_property": ["Our DFT code, r²SCAN single point (16 atoms, 48 k-points): 13 s on 4 vCPUs (AMD EPYC).", "Our DFT code, HSE06 single point with band energies (16 atoms, 36 k-points, bands at 2 k-points): 76 s on 16 vCPUs (AMD EPYC).", "Our DFT code, r²SCAN single point with band energies (16 atoms, 120 k-points, bands at 4 k-points): 9 s on 16 vCPUs (AMD EPYC).", "Our DFT code, r²SCAN DFPT Γ-point phonons, permittivity and Born charges with their ground state (16 atoms, 48 k-points, further k-points of its own for the field's response): 41 s on 16 vCPUs (AMD EPYC).", "pydefect, finite-size charge corrections, 13 runs: 2 to 3 s each on 4 vCPUs (AMD EPYC), summing to 35 s.", "Its runs, timed or not, include those on the perfect crystal, and the semilocal search for the defect's structures."]}}